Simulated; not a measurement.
{"formula": "MnSnO4", "space_group": "Cmmm", "property": "effective masses", "method": {"name": "r²SCAN+U without spin–orbit coupling or phonons, as the bare bands' conductivity masses, averaged over each edge's carriers at 300 K", "program": "The DFT code and BoltzTraP2 26.3.1", "known_error": "We have no test on magnets, whose masses depend strongly on the functional and the U."}, "notes": ["A carrier's mass is the harmonic mean over directions.", "The distance to the next band is the least at one k-point, among the states within 0.1 eV of the edge.", "The masses are averaged over magnetic domains.", "The moments are held in their order, which a real crystal may have lost at 300 K. Another order, even of nearly the same energy, can halve or double a heavy mass.", "These masses can depend strongly on the U, and with the same U two codes differed by a quarter in one of our tests. Real carriers in such a crystal may hop as small polarons, which are left out.", "The remaining notes are on the crystal's structure and ground state.", "In our tests on oxides, the gap in r²SCAN with a U missed measured ones by 0.5 eV on average, and was about as often too wide as too narrow.", "r²SCAN+U can choose the wrong magnetic order, or give one to a crystal that really has none."], "caution": "Some of these results are doubtful; see the notes after them.", "structure": {"cell": {"a": 6.43, "b": 6.527, "c": 3.059}, "sites": [["Mn", "2a", 0, 0, 0], ["Sn", "2c", 0.5, 0, 0.5], ["O", "4g", 0.2937, 0, 0], ["O", "4j", 0, 0.1817, 0.5]], "relaxed_in": "r²SCAN+U (U = 1.7 eV on Mn)", "starting_structure": "a calculated one, made by putting other elements into a structure from the Materials Project or the Crystallography Open Database and relaxing it with the learned potential PET-OMat"}, "values": {"electron_mass_mₑ": 0.55, "electron_masses_by_direction_mₑ": {"along a": 0.37, "along b": 0.71, "along c": 0.72}, "electron_density_of_states_mass_mₑ": 0.56, "effective_density_of_conduction_states_at_300_K_per_cm3": 1e+19, "distance_to_the_next_conduction_band_of_its_spin_eV": 1.4, "hole_mass_mₑ": 1.8, "hole_masses_by_direction_mₑ": {"along b": 1.6, "along c": 1.9, "along a": 1.9}, "hole_density_of_states_mass_mₑ": 1.7, "effective_density_of_valence_states_at_300_K_per_cm3": 5.5e+19, "distance_to_the_next_valence_band_of_its_spin_eV": 0.38}, "ground_state": {"method": "r²SCAN+U", "program": "dft", "energy_above_hull_meV_per_atom": 57, "magnetic_order": "antiferromagnetic"}, "notes_on_the_results": {"notes": ["The gap of these bands, 1.20 eV, is well under HSE06's, 2.35, but HSE06 can overstate the gaps of such compounds, so either may be the nearer.", "The magnetic cell is twice as large as the crystal's primitive cell. That folds the bands, so the next band can be the same one, brought from another wavevector.", "The remaining notes are on the crystal's structure and ground state.", "The crystal lies 57 meV per atom above another structure of this formula, one from our own calculations in space group Pbcn."]}, "run_times": {"this_property": ["r²SCAN+U single point with band energies, 5 runs (12 atoms, 288 k-points, spin-polarised): from 12 s (bands at 121 k-points) to 20 s (bands at 320 k-points) on 16 vCPUs (AMD EPYC), summing to 81 s.", "BoltzTraP2, band interpolation and Boltzmann transport (12 atoms, 6 bands, 589 irreducible k-points): 12 s on 4 vCPUs (AMD EPYC).", "Together these used 22 vCPU-minutes."]}}